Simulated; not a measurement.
{"formula": "Ag2Ga2SeS3", "space_group": "C2", "property": "point defect", "of": {"defect": "Ga on Ag's site"}, "method": {"name": "HSE06 supercell at one k-point, with the atoms held where r²SCAN left them after a search in PBEsol, and corrected for its size", "program": "VASP 6.6.1, with our DFT code for the band gap and the permittivities, and pydefect 0.10.1 for the correction", "known_error": "This sort of defect wasn't checked systematically, but donors' levels deeper than 0.1 eV were 0.3 eV from measured ones on average, and anion vacancies' 0.5 eV."}, "notes": ["Charges from +2 to 0 were calculated, in a supercell of 48 atoms whose images lie 10.6 Å apart. There, at one mean-value k-point, away from Γ, VASP relaxed nine defect structures with PBEsol, and then, with r²SCAN, the best at each charge that the defect held. A relaxation stops, often at its first step in the second functional, once it is predicted to gain under 4 meV more in the first or 8 meV in the second, and that gain is counted. One that runs out of steps may have up to 50 meV left. The size correction (after Kumagai and Oba) uses a static permittivity of 9.4 to 9.6 by axis.", "The remaining notes are on the crystal's structure and ground state.", "r²SCAN puts Cu's and Ag's filled d levels too high, so such a compound's gap is typically 0.6 to 1.1 eV too narrow, and can close."], "caution": "Some of these results are doubtful; see the notes after them.", "values": {"host_band_gap_eV": 2.03, "stable_charges": [2, 0], "further_charges_may_be_stable": true, "transition_levels": [{"charges": "+2/0", "above_valence_band_eV": 1.32, "below_conduction_band_eV": 0.71}]}, "structure": {"cell": {"a": 11.988, "b": 5.763, "c": 5.877, "beta": 118.54}, "sites": [["Ag", "4c", 0.135, 0, 0.871], ["Ga", "4c", 0.126, 0.4825, 0.3803], ["Se", "2a", 0, 0.7101, 0], ["S", "2b", 0, 0.2732, 0.5], ["S", "4c", 0.249, 0.2322, 0.2919]], "relaxed_in": "r²SCAN", "starting_structure": "a calculated one from the Materials Project"}, "ground_state": {"method": "r²SCAN", "program": "our DFT code", "energy_above_hull_meV_per_atom": 3, "magnetic_order": "none"}, "notes_on_the_results": {"notes": ["VASP then ran HSE06 on four of the defect's structures and on the perfect cell, with the atoms held. Those are the states that were stable in r²SCAN or might become so, and the hybrid hasn't tested any other charge. The valence-band top is the perfect cell's highest level, moved by r²SCAN's step from its k-point to the true top, and the gap of 2.0 eV is HSE06's by our DFT code.", "As the Fermi level rises through the gap, the defect's charge goes from +2 to 0. (+2/0) lies 1.32 eV above the valence-band top and 0.71 eV below the conduction-band bottom. It takes more than one electron at once, but there the charge +1 lies 0.08 eV higher, so near that a negative U isn't shown. No negative state was found to be stable in the gap.", "Counting from the valence-band top, the study from r²SCAN's energies, in the same gap, has (+2/+1) at 1.21 eV; (+1/0) unsettled at 1.32 eV. That study's energy at a charge of +1 isn't plain r²SCAN's, whose self-interaction tends to spread a carrier. The trapped electron's energy is taken from its orbital, as calculated in the same structure without that carrier. Not all of that study's levels are settled.", "At a charge of +2, it has 3 S at 2.36 Å and 1 Se at 2.44 Å, where Ag had 3 S at 2.55 Å and 1 Se at 2.68 Å. At a charge of 0, it has 3 S at 2.68 to 2.73 Å, 1 Se at 2.96 Å and 1 Ag at 3.16 Å, where Ag had 3 S at 2.55 Å and 1 Se at 2.68 Å, and lies 0.6 Å off the site.", "With self-interaction taken out, the study in r²SCAN traps an electron 0.82 eV from the conduction-band bottom, at a charge of +1. Methods can differ by half an eV or more on such a carrier, even on one structure.", "No run was made at a negative charge, since the search stops where PBEsol shows no level of the defect's own for more electrons, so such a state isn't ruled out.", "Places off the site weren't searched at a charge of +2, and so small an ion may lie lower at one. Only the nearest neighbours are listed, so longer bonds may be left out."]}, "run_times": {"this_property": ["Our DFT code, r²SCAN single point (8 atoms, 60 k-points): 12 s on 4 vCPUs (AMD EPYC).", "Our DFT code, HSE06 single point with band energies (8 atoms, 100 k-points, bands at 3 k-points): 99 s on 16 vCPUs (AMD EPYC).", "Our DFT code, r²SCAN single point with band energies (8 atoms, 5×5×5 k-mesh, bands at 4 k-points): 16 s on 4 vCPUs (AMD EPYC).", "Our DFT code, r²SCAN DFPT Γ-point phonons, permittivity and Born charges with their ground state (8 atoms, 128 k-points, 726-point k-mesh for the density and further k-points of its own for the field's response): 2.3 min on 16 vCPUs (AMD EPYC).", "pydefect, finite-size charge corrections, 15 runs: 2 to 5 s each on 4 vCPUs, summing to 46 s.", "Its runs, timed or not, include those on the perfect crystal, and the semilocal search for the defect's structures."]}}